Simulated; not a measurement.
{"formula": "Pd5AlSi", "space_group": "P4/mmm", "property": "Bader charges", "method": {"name": "r²SCAN, with Bader's analysis of the density", "program": "our DFT code", "known_error": "In our tests on over 100 crystals, our DFT code's and VASP's mean charges of an element differed by 0.01 e in the median, and by about 0.3 e at most, in perchlorates, where our DFT code's match a calculation with all the electrons."}, "notes": ["A Bader charge is not an oxidation state: in a salt it's usually smaller, and in an alloy it also counts how the atoms share the space.", "Our own script averages the atoms' charges, and gives any maximum of the density on a bond between two like atoms of a non-metal or metalloid to those atoms.", "Electrons between the atoms, as in an electride, count as an atom's unless the density has a maximum there."], "values": {"mean_charges_e": {"Pd": -0.54, "Al": 1.72, "Si": 0.98}, "mean_basin_volumes_Å3": {"Pd": 17.3, "Al": 7.5, "Si": 9.9}}, "structure": {"cell": {"a": 3.926, "c": 6.729}, "sites": [["Pd", "1a", 0, 0, 0], ["Pd", "4i", 0, 0.5, 0.2866], ["Al", "1c", 0.5, 0.5, 0], ["Si", "1b", 0, 0, 0.5]], "relaxed_in": "r²SCAN", "starting_structure": "a calculated one from the Alexandria database"}, "ground_state": {"method": "r²SCAN", "program": "our DFT code", "energy_above_hull_meV_per_atom": 22, "magnetic_order": "none"}, "run_times": {"this_property": ["Our DFT code, r²SCAN single point with Bader charges (7 atoms, 810 k-points): 22 s on 4 vCPUs (AMD EPYC)."]}}